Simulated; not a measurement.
{"formula": "Ag3F4", "space_group": "I4/mmm", "property": "magnetocrystalline anisotropy and orbital moments", "method": {"name": "r²SCAN with spin–orbit coupling, by second variation with a local stand-in for r²SCAN's exchange–correlation kernel in the spins' response", "program": "dft", "known_error": "On 20 ferromagnetic metals in our tests, given their measured structures and orders, it had the measured easy direction for 15 and the anisotropy constant within a factor of two for 10, but another order can reverse its sign."}, "notes": ["These values belong to the calculated collinear order, which may well not be the real one, and another order would have others.", "The finest k-mesh has 3,456 points, with 68 empty bands and a smearing of 0.1 eV.", "An element's sites are numbered as they come in the structure.", "The remaining notes are on the crystal's structure and ground state.", "Without a U, r²SCAN can turn an insulating oxide or halide with moments into a metal.", "r²SCAN can give a metal moments that are too large, or that the real one lacks, and can choose the wrong order."], "caution": "The crystal's structure or ground state is in some doubt; see the notes after the results.", "values": {"anisotropy_constant_MJ_per_m3": null}, "structure": {"cell": {"a": 4.75, "c": 9.204}, "sites": [["Ag", "2a", 0, 0, 0], ["Ag", "4d", 0, 0.5, 0.25], ["F", "4c", 0, 0.5, 0], ["F", "4e", 0, 0, 0.2601]], "relaxed_in": "r²SCAN", "starting_structure": "a calculated one from the Alexandria database"}, "ground_state": {"method": "r²SCAN", "program": "dft", "energy_above_hull_meV_per_atom": 61, "magnetic_order": "ferromagnetic", "kind_of_order_is_decided_in_this_method": false}, "notes_on_the_results": {"notes": ["None of the figures below is given as a value, since it is an oxide or a halide that comes out as a metal, which is often false and then spoils the anisotropy.", "Spin–orbit coupling is added to the collinear state by second variation. In r²SCAN the spin moments within atomic spheres are Ag1 0.17, Ag2 0.21, F1 0.10, F2 0.06 μB. The net spin moment gives μ₀M = 0.10 T.", "The easy axis comes out as c. Spins at right angles to it, along a, cost 0.0283 meV per magnetic atom more, so K = 0.131 MJ/m³, to within about 0.033 from the k-points and their smearing.", "Orbital moments within atomic spheres, in second variation, with the spins along c and then along a, and positive where parallel to the atom's spin: Ag1 0.072 and 0.030; Ag2 0.031 and 0.062; F1 −0.003 and −0.006; F2 −0.003 and −0.002 μB.", "The remaining notes are on the crystal's structure and ground state.", "The crystal lies 61 meV per atom above another structure of this formula, one built by analogy with a form of ErAg₅F₈, in space group I-42d.", "The magnetic order is undecided, since the lowest states are too close to rank with confidence.", "The Ag ions lie on a symmetry axis and, by a rough count from the net moment, may have their d level partly filled, and no run started from a Jahn–Teller distortion that alternates from ion to ion. So r²SCAN could have missed a gap that needs such a distortion, or an order of the orbitals or charges."]}, "run_times": {"this_property": ["r²SCAN single point with force-theorem magnetic anisotropy (7 atoms, 432 k-points, spin-polarised): 79 s on 4 vCPUs (Intel Xeon).", "r²SCAN single point with force-theorem magnetic anisotropy (7 atoms, 432 k-points, 3,456-point k-mesh for the non-self-consistent bands, spin-polarised): 54 s on 16 vCPUs (Intel Xeon).", "pymatgen, Ewald sums of magnetic dipoles: 1 s on 4 vCPUs (AMD EPYC).", "Together these used 20 vCPU-minutes."]}}